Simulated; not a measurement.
{"formula": "Y5Al2Sn", "space_group": "I4/mcm", "property": "electric field gradients and quadrupole couplings", "method": {"name": "r²SCAN", "program": "dft", "known_error": "In our tests on 74 crystals, none a known magnet or with a U, 83 quadrupole couplings lay typically 10% from the measured ones, but small ones can be far off, and in four salts with nearly degenerate d orbitals Fe's Mössbauer splittings were mostly 1.6 to 3 times too large."}, "notes": ["The gradients are for atoms at rest. Vzz is the tensor's principal value of largest size. A coupling is the size of eQVzz/h, for the isotope's tabulated quadrupole moment Q (Stone, IAEA, INDC(NDS)-0833, 2021). A site's number counts its element's sites in the structure's order.", "Spin–orbit coupling is left out, which can move the gradients at and beside Sn. In our tests it moved some heavy elements' by next to nothing, and Bi's in Bi₂Se₃ by over half.", "The gradients are those of the magnetic state, whose order, uneven filling of the orbitals or slight distortion can give a site a gradient or an asymmetry that the structure's symmetry forbids. Where it makes a site's atoms differ, the largest is given. An NQR line leaves out the hyperfine field of that order, which would split it."], "caution": "Some of these results are doubtful; see the notes after them.", "structure": {"cell": {"a": 7.979, "c": 13.802}, "sites": [["Y", "4c", 0, 0, 0], ["Y", "16l", 0.1653, 0.6653, 0.1456], ["Al", "8h", 0.3755, 0.8755, 0], ["Sn", "4a", 0, 0, 0.25]], "relaxed_in": "r²SCAN", "starting_structure": "a calculated one from the Alexandria database"}, "values": {"sites": {"Y1": {"Vzz_1e21_V_per_m2": 10.8, "asymmetry": 0.0}, "Y2": {"Vzz_1e21_V_per_m2": -2.46, "asymmetry": 0.67}, "Al": {"Vzz_1e21_V_per_m2": -1.11, "asymmetry": 0.95, "Vzz_axis": "at right angles to c", "isotope": "27Al", "quadrupole_coupling_size_MHz": 3.93, "highest_NQR_line_MHz": 1.05}, "Sn": {"Vzz_1e21_V_per_m2": 1.39, "asymmetry": 0.0}}}, "ground_state": {"method": "r²SCAN", "program": "dft", "energy_above_hull_meV_per_atom": 0, "magnetic_order": "ferromagnetic", "kind_of_order_is_decided_in_this_method": false}, "notes_on_the_results": {"notes": ["By Löwdin's projections, Al's p orbital along the axis of Vzz holds 0.96 electrons, and the two across it 0.86 each on average. These counts move charge from anions to cations, so they compare only between sites with like neighbours, and to about 0.03 electron. In our tests an imbalance of under 0.2 electron followed the gradient poorly.", "At Y1, Y2 and Sn, a coarser mesh of k-points may change the gradient by up to a quarter, or by 0.04 × 10²¹ V/m² where it is small.", "Where the asymmetry is near 1, Vzz's sign and axis say little.", "The remaining notes are on the crystal's structure and ground state.", "The magnetic order is undecided, since the lowest states are too close to rank with confidence. DFT often gives a metal weak moments that the real one lacks, so this one's may not be real."]}, "run_times": {"this_property": ["r²SCAN single point with electric field gradients, 2 runs (16 atoms, spin-polarised): 34 s (200 k-points) and 54 s (432 k-points) on 16 vCPUs (AMD EPYC).", "r²SCAN single point (16 atoms, 200 k-points, spin-polarised): 44 s on 16 vCPUs (AMD EPYC).", "Together these used 35 vCPU-minutes."]}}